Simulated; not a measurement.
{"formula": "FeNiPd6", "space_group": "P4/mmm", "property": "magnetic moments under pressure", "method": {"name": "r²SCAN, from cells of slightly less and more volume with the shape and atoms relaxed, at 0 K", "program": "dft", "known_error": "In our tests of r²SCAN on three strongly magnetic metals, the net moment's fall with pressure was within 12% of the measured one in two of them, but three times too small in YFe₂, and in 29 crystals whose d ln m/d ln V was 1 or more, another meta-GGA found no magnetic order in half, and typically differed by a factor of two in the rest."}, "notes": ["The remaining notes are on the crystal's structure and ground state.", "r²SCAN puts the magnetic metals Cr, Fe and Co too low in energy beside many of their compounds, so one that has been made can seem unstable, most of all where that element is among its competing phases.", "r²SCAN can give a metal moments that are too large, or that the real one lacks, and can choose the wrong order."], "caution": "Some of these results are doubtful; see the notes after them.", "values": {"log_moment_slope_with_log_volume": null, "hydrostatic_bulk_modulus_GPa": 161}, "structure": {"cell": {"a": 5.457, "c": 3.833}, "sites": [["Fe", "1a", 0, 0, 0], ["Ni", "1c", 0.5, 0.5, 0], ["Pd", "2f", 0, 0.5, 0], ["Pd", "4k", 0.2491, 0.2491, 0.5]], "relaxed_in": "r²SCAN", "starting_structure": "a calculated one from the Alexandria database"}, "ground_state": {"method": "r²SCAN", "program": "dft", "energy_above_hull_meV_per_atom": 45, "magnetic_order": "ferromagnetic"}, "notes_on_the_results": {"notes": ["With 2% less and more volume (steps of 0.02 in ln V), and the shape and atoms relaxed, in the same magnetic order, the pressure changes by +3.04 and −3.41 GPa, which is a bulk modulus of 161 GPa. Each 1% of volume changes a by 0.33% and c by 0.34%.", "The integral of the spin density's size, which is 0.90 μB per atom, changes by −1.91% when squeezed and by +0.53% when stretched. Those make no single slope, as where the spin state changes. The squeezed side alone gives a d ln m/d ln V of 0.96 and the stretched side 0.26, and neither counts as a result.", "Its elastic constants didn't settle whether the structure is mechanically stable, and these results are for it with its symmetry kept."]}, "run_times": {"this_property": ["r²SCAN relaxation in a fixed cell, 7 runs (8 atoms, 784 k-points, spin-polarised): from 24 s (1 step) to 42 s (2 steps) on 16 vCPUs (Intel Xeon), summing to 4.0 min."]}}